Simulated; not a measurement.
{"formula": "CoAl3O6", "space_group": "R3", "property": "spin–orbit splittings at the band edges", "method": {"name": "r²SCAN with spin–orbit coupling", "program": "dft", "known_error": "In our tests on 11 semiconductors with no atom heavier than tellurium, r²SCAN's split-off energies were typically 5% under the measured ones (in Carrier and Wei, arXiv:cond-mat/0403409), while its gaps are usually too narrow, and its spin splittings have had only one test against measurement (Sakano et al., arXiv:1205.3005)."}, "notes": ["The bands, and so the gap, were made self-consistent with spin–orbit coupling, with no atom moved.", "Coordinates of k are in the reciprocal axes of the conventional cell.", "The remaining notes are on the crystal's structure and ground state.", "In a compound of low-spin Fe, Co or Ni without moments, the gap in r²SCAN+U can be too wide as well as too narrow."], "structure": {"cell": {"a": 4.764, "c": 12.998}, "sites": [["Co", "3a", 0, 0, 0], ["Al", "3a", 0, 0, 0.199], ["Al", "3a", 0, 0, 0.4934], ["Al", "3a", 0, 0, 0.6947], ["O", "9b", 0.0267, 0.6692, 0.7626], ["O", "9b", 0.0315, 0.3612, 0.2616]], "relaxed_in": "r²SCAN+U (U = 2.3 eV on Co)", "starting_structure": "a calculated one, made by putting other elements into a structure from the Materials Project or the Crystallography Open Database and relaxing it with the learned potential PET-OMat"}, "values": {"r²SCAN_gap_without_the_coupling_eV": 2.43, "r²SCAN_gap_with_the_coupling_eV": 2.42, "valence_top_at": "near k = (0.02, 0.46, 1)", "conduction_bottom_at": "near k = (0.16, 0.19, 0.97)", "valence_spin_splitting_meV": 4, "valence_spin_splitting_coefficient_α_eV_Å": "under 0.05", "conduction_spin_splitting_meV": 1}, "ground_state": {"method": "r²SCAN+U", "program": "dft", "energy_above_hull_meV_per_atom": 23, "magnetic_order": "none"}, "notes_on_the_results": {"notes": ["Without the coupling, neither edge is a threefold level that lies clear of the other bands, so no split-off energy is given.", "Spins at the valence edge: the band's two branches lie 4.3 meV apart. The edge lies 0.055 Å⁻¹ from the zone-boundary point k = (0, 0.5, 1), where time reversal makes them meet, and 1.5 meV higher than the band there. Near that point they have no splitting that is linear in k, or one with a coefficient under 0.05 eV Å. The fit gives about 0.039, which is too small to be resolved here.", "Spins at the conduction edge: the band's two branches lie 1.1 meV apart. The edge is a valley away from the k-points at which time reversal makes them meet, so it has no linear coefficient."]}, "run_times": {"this_property": ["r²SCAN single point, 2 runs (10 atoms): 5 s (100 k-points) and 10 s (448 k-points) on 4 vCPUs (AMD EPYC).", "r²SCAN single point with band energies, 3 runs (10 atoms, 100 k-points): from 8 s (bands at 53 k-points) to 13 s (bands at 146 k-points) on 4 vCPUs (AMD EPYC), summing to 29 s.", "r²SCAN+SOC single point with band energies (10 atoms, 100 k-points, with a search for the band edges over many further k-points): 11 s on 16 vCPUs (AMD EPYC).", "Together these used 5.9 vCPU-minutes."]}}